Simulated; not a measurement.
{"formula": "MoSeS", "space_group": "R3m", "property": "point defect", "of": {"defect": "S vacancy"}, "method": {"name": "DD-RSH-CAM supercell at one k-point, with the atoms held where r²SCAN+rVV10 left them after a search in PBEsol, and corrected for its size", "program": "VASP 6.6.1, with our DFT code for the band gap and the permittivities, and pydefect 0.10.1 for the correction", "known_error": "Seven anion vacancies' levels were 0.2 eV from measured ones on average."}, "notes": ["Charges from +2 to −2 were calculated, in a supercell of 48 atoms whose images lie 9.8 Å apart. There, at one mean-value k-point, away from Γ, VASP relaxed ten defect structures with PBEsol, and then, with r²SCAN+rVV10, the best at each charge that the defect held. A relaxation stops, often at its first step in the second functional, once it is predicted to gain under 4 meV more in the first or 8 meV in the second, and that gain is counted. One that runs out of steps may have up to 50 meV left. The size correction (after Kumagai and Oba) uses a static permittivity of 6.6 to 16.0 by axis.", "VASP then ran DD-RSH-CAM on four of the defect's structures and on the perfect cell, with the atoms held. Those are the states that were stable in r²SCAN or might become so, and the hybrid hasn't tested any other charge. The valence-band top is the perfect cell's highest level, moved by r²SCAN's step from its k-point to the true top, and the gap of 1.3 eV is DD-RSH-CAM's by our DFT code. DD-RSH-CAM's share of exact exchange falls from 100% at short range to 8% at long range, which is the inverse of the crystal's electronic permittivity, and is half way between at 0.4 Å. Where a band edge is made of d levels whose shell isn't full, DD-RSH-CAM's gap can be far too wide: by 1 to 3 eV in the monoxides from MnO to NiO (Liu et al., 2020, J. Phys.: Condens. Matter 32, 015502). In our tests it is 0.7 eV too wide in TiO₂, whose shell is empty, and in LiCoO₂, whose cobalt has no moment, it is 6.5 eV where HSE06 gives 4.2.", "Each charge's spin was chosen in PBEsol, at a k-point that splits degenerate levels, so a higher one may be the true one."], "caution": "Some of these results are doubtful; see the notes after them.", "values": {"host_band_gap_eV": 1.34, "stable_charges": [0, -1, -2], "transition_levels": [{"charges": "0/-1", "above_valence_band_eV": 0.73, "below_conduction_band_eV": 0.61}, {"charges": "-1/-2", "above_valence_band_eV": 1.22, "below_conduction_band_eV": 0.12}]}, "structure": {"cell": {"a": 3.24, "c": 19.014}, "sites": [["Mo", "3a", 0, 0, 0], ["Se", "3a", 0, 0, 0.4223], ["S", "3a", 0, 0, 0.2534]], "relaxed_in": "r²SCAN+rVV10", "starting_structure": "a calculated one from the Open Quantum Materials Database"}, "ground_state": {"method": "r²SCAN+rVV10", "program": "our DFT code", "energy_above_hull_meV_per_atom": 7, "magnetic_order": "none"}, "notes_on_the_results": {"notes": ["As the Fermi level rises through the gap, the defect's charge goes from 0 to −1, then −2. (0/−1) lies 0.73 eV above the valence-band top and 0.61 eV below the conduction-band bottom. (−1/−2) lies 1.22 eV above the valence-band top and 0.12 eV below the conduction-band bottom. No positive state was found to be stable in the gap (though the crossing (+1/0) lies only 0.19 eV inside the valence band).", "Counting from the valence-band top, the study from r²SCAN+rVV10's energies, in HSE06's gap of 1.4 eV, has (0/−1) at 0.87 eV; (−1/−2) at 1.31 eV. That puts (0/−1) 0.49 eV and (−1/−2) 0.06 eV below HSE06's conduction-band bottom.", "At a charge of 0, its 3 nearest Mo (at first 2.41 Å away) move by under 0.05 Å on average. At a charge of −1, with one unpaired electron and 80% of the atoms' spin on three Mo, its 3 nearest Mo (at first 2.41 Å away) move about 0.05 Å outwards. At a charge of −2, with two unpaired electrons and 71% of the atoms' spin on three Mo, its 3 nearest Mo (at first 2.41 Å away) move about 0.05 Å outwards.", "That near the conduction-band bottom, and at so high a charge, (−1/−2) may not lie in the gap at all, given the error of the correction for the cell's size.", "The remaining notes are on the crystal's structure and ground state.", "At its size, the gap in r²SCAN+rVV10 is typically 20 to 40% too narrow, by our tests, and can be under half the real one."]}, "run_times": {"this_property": ["Our DFT code, r²SCAN DFPT permittivity and Born charges with their ground state (3 atoms, 338 k-points, further k-points of its own for the field's response): 17 s on 4 vCPUs (AMD EPYC).", "Our DFT code, RPA@r²SCAN dielectric matrix at one q-point with its ground state (3 atoms, 16 k-points, 517 empty bands, 150 eV screening cutoff): 5 s on 4 vCPUs (AMD EPYC).", "Our DFT code, DD-RSH-CAM single point, 2 runs (3 atoms, 432 k-points): 21 to 23 s each on 16 vCPUs (AMD EPYC).", "Our DFT code, DD-RSH-CAM's screened stand-in single point with band energies (3 atoms, 432 k-points, bands at 4 k-points): 53 s on 16 vCPUs (AMD EPYC).", "Our DFT code, r²SCAN single point, 2 runs (3 atoms): 4 s (196 k-points) and 4 s (722 k-points) on 4 vCPUs (AMD EPYC).", "Our DFT code, r²SCAN single point with band energies, 3 runs (3 atoms): from 3 s (196 k-points, bands at 37 k-points) to 7 s (432 k-points, bands at 4 k-points) on 4 vCPUs (AMD EPYC), summing to 15 s.", "Our DFT code, HSE06 single point with band energies (3 atoms, 432 k-points, bands at 3 k-points): 31 s on 16 vCPUs (AMD EPYC).", "Our DFT code, r²SCAN DFPT Γ-point phonons, permittivity and Born charges with their ground state (3 atoms, 338 k-points, further k-points of its own for the field's response): 37 s on 4 vCPUs (AMD EPYC).", "pydefect, finite-size charge corrections, 14 runs: 2 to 3 s each on 4 vCPUs, summing to 32 s.", "Its runs, timed or not, include those on the perfect crystal, and the semilocal search for the defect's structures."]}}